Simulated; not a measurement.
{"formula": "Sr2IrGa6", "space_group": "P-3m1", "property": "optical response and colour of a metal", "method": {"name": "r²SCAN", "program": "dft", "known_error": "In our tests on 21 metals, its reflectance near 633 nm missed the measured one by 4 percentage points in the median, but by 19 to 28 in copper, TiN and AuAl₂, and in an earlier test by 38 in VN."}, "notes": ["The spectrum is that of independent particles, without local fields or spin–orbit coupling. The free electrons' damping isn't calculated, but taken as 0.1 eV. The transitions between bands are smeared by 0.1 eV, and their lifetimes, which would smooth peaks and dips, are left out.", "A reflectance is a flat surface's at normal incidence, and the colour is that of its mirror reflection in daylight. They and ε are means over polarisations. The film is free-standing and has that mean ε, and the sunlight is AM1.5G. The sphere is far smaller than the wavelength, and a value for a range is a mean over photon energy.", "The lowest plasmon is taken as the first energy at which ε₁ rises through zero with an ε₂ under 2, or under 5 if that zero is sharp. The strongest peak of energy loss can lie far higher. Over 8 eV ε₁ often grazes zero, so the plasmon can be many eV wide, and another zero could have counted. Its energy hasn't been tested against measurement."], "values": {"unscreened_plasma_energy_of_free_electrons_eV": 3.81, "least_unscreened_plasma_energy_over_polarisations_eV": 3.74, "polarisation_of_plasmon_and_onset": "none, as they are those of the mean ε", "lowest_plasmon_eV": 13.44, "interband_onset_eV": null, "reflectance_percent": {"450 nm": 51, "550 nm": 64, "633 nm": 66, "650 nm": 67}, "permittivity_at_633_nm": {"ε1": -11, "ε2": 20}, "interband_ε2": {"0.5 eV": 71, "0.75 eV": 53, "1 eV": 49, "1.25 eV": 49, "1.5 eV": 38, "2 eV": 19, "3 eV": 13, "5 eV": 7.2}, "plasmonic_quality_−ε1/ε2_at_633_nm": 0.53, "colour_CIELAB": {"L*": 83, "a*": -1, "b*": 10, "C*": 10}, "sunlight_absorbed_by_an_opaque_piece_percent": 35, "daylight_through_a_10_nm_film_percent": 25, "width_of_hyperbolic_range_eV": 0.0, "absorption_of_a_small_sphere_in_water_um2_per_um3": {"400 to 700 nm": 18, "700 to 1350 nm": 3.4}, "mean_interband_ε2_from_800_to_2500_nm": 51}, "structure": {"cell": {"a": 5.988, "c": 5.853}, "sites": [["Sr", "2d", "1/3", "2/3", 0.1568], ["Ir", "1a", 0, 0, 0], ["Ga", "6i", 0.1672, 0.8328, 0.672]], "relaxed_in": "r²SCAN", "starting_structure": "a calculated one from the Alexandria database"}, "ground_state": {"method": "r²SCAN", "program": "dft", "energy_above_hull_meV_per_atom": 98, "magnetic_order": "none"}, "notes_on_the_results": {"notes": ["The free electrons' plasma energy is 3.81 eV (3.8 across c and 3.7 along c). The mean ε₁ first rises through zero at 0.80 eV, but with an ε₂ of 55 that is too damped to count as a plasmon. The lowest zero that is sharp, or has little loss, is the plasmon at 13.44 eV.", "The mean ε₂ of the transitions between bands is already over 1 at 0.3 eV, the lowest energy that is looked at, so no onset is given. A clear window, in which it stays under 1 just above the plasmon, is looked for only where the plasmon lies under 5 eV.", "At 633 nm, depending on the polarisation, it reflects 63% across c and 71% along c, a contrast of 7 points by the unrounded values.", "The absorption of a small sphere of it in water has no strong, clear peak between 0.5 and 5 eV, but rises to 77 μm² per μm³ by 5 eV. The sphere's plasmon needs ε₁ near −3.5 and a small ε₂.", "From 3.56 eV to 4.21 eV, ε₁ is negative for one polarisation and positive for another, and that is the widest of several such stretches. But to count as hyperbolic it has to be larger in size than ε₂ in both, and no such range is 0.05 eV wide. Within that stretch it comes nearest at 4.12 eV, where ε is −4.6 + 8.5i across c and 0.72 + 11i along c."]}, "run_times": {"this_property": ["r²SCAN single point with independent-particle optics (9 atoms, 486 k-points, 126 bands, k·p interpolation between the k-points): 72 s on 4 vCPUs (AMD EPYC)."]}}